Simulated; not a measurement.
{"formula": "ScHf2B6", "space_group": "P6/mmm", "property": "Bader charges", "method": {"name": "r²SCAN, with Bader's analysis of the density", "program": "our DFT code", "known_error": "In our tests on over 100 crystals, our DFT code's and VASP's mean charges of an element differed by 0.01 e in the median, and by about 0.3 e at most, in perchlorates, where our DFT code's match a calculation with all the electrons."}, "notes": ["A Bader charge is not an oxidation state: in a salt it's usually smaller, and in an alloy it also counts how the atoms share the space.", "Our own script averages the atoms' charges, and gives any maximum of the density on a bond between two like atoms of a non-metal or metalloid to those atoms.", "Electrons between the atoms, as in an electride, count as an atom's unless the density has a maximum there.", "The values leave out spin–orbit coupling."], "structure": {"cell": {"a": 5.433, "c": 3.489}, "sites": [["Sc", "1a", 0, 0, 0], ["Hf", "2c", "1/3", "2/3", 0], ["B", "6k", 0.333, 0, 0.5]], "relaxed_in": "r²SCAN", "starting_structure": "a calculated one from the Alexandria database"}, "values": {"mean_charges_e": {"Sc": 1.57, "Hf": 1.7, "B": -0.83}, "mean_basin_volumes_Å3": {"Sc": 9.0, "Hf": 11.7, "B": 9.5}}, "ground_state": {"method": "r²SCAN", "program": "our DFT code", "energy_above_hull_meV_per_atom": 0, "magnetic_order": "none"}, "run_times": {"this_property": ["Our DFT code, r²SCAN single point with Bader charges (9 atoms, 1,134 k-points): 20 s on 4 vCPUs (AMD EPYC)."]}}